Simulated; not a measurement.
{"title": "Diffusion of O through PtAl₂, as an interstitial", "series": ["Light impurities in PtAl₂, between the sites", "O in intermetallic compounds, between the sites"], "method": "Plane-wave PAW DFT in VASP 6.6.1, in a neutral periodic cell of the ideal crystal, of fixed size, with no spin–orbit coupling. The supercells have no spin, though PBEsol tested the guest's main structures for a moment. The learned potentials PET-OMat-S 1.0 and PET-MAD-S 1.6 proposed structures and shaped the optimiser's steps, and give none of the values. r²SCAN relaxed them with quicker settings: a coarse 2×2×2 k-mesh, a smearing of 0.2 eV, a cutoff of 400 eV, and softer PAW datasets, some with fewer semicore shells. Those also gave the guest's force constants, by central differences with the host held still. Its final energies are single points at 500 eV, with the recommended or harder datasets, on a 5×5×5 mesh in the coarse mesh's density (Harris's energy), extrapolated from a smearing of 0.1 eV to none. For those each structure was given any symmetry that it had within 0.1 Å, and stretched to those datasets' lattice, which was relaxed at 800 eV. r²SCAN+rVV10, PBEsol and RPBE gave single points at those structures on the coarse mesh, stretched to each one's own lattice (for r²SCAN+rVV10 only to first order, by the pressure), and take r²SCAN's correction for the mesh and its force constants. Each relaxed its own gases and elements.", "search": "Between them the potentials found 17 forms and tried 105 paths. r²SCAN's runs on those that could matter numbered 27 for single points, 6 for relaxations and 4 for searches for saddles. Each new saddle that converged was followed down to its ends. Twenty random cases were searched again, harder and from another seed but with the same potentials. They gave no path that was over 0.02 eV (1%) lower. The guest may push out a host atom that stays near, but the crystal has no other defect. In a real film, grain boundaries are often much faster than the lattice.", "definitions": "A migration barrier is the highest saddle of the lowest path found on which the guest can travel without end in those directions, over its lowest form. Directions are on the conventional cell's three axes. The diffusivity is a lone interstitial's, from harmonic transition-state theory for each hop found, summed over the crystal's network of them. It counts only the guest's own vibrations, and leaves out the host's, tunnelling, recrossing, expansion, melting and changes of phase. The theory fails where a barrier is under a few kT, and an error of 0.1 eV is 0.75 decades at 400 °C. The activation energy and D₀ are those of the tangent to ln D against 1/kT. The permeability is the interstitials' steady flux times a film's thickness, with 1 bar of each named gas on one side and no guest on the other. It assumes a dilute solution, surfaces in equilibrium with the gases, and that no compound of the guest forms, so under a reactive gas it's only a coefficient, to be scaled down to the guest's real activity. A relaxation volume is the defect's swelling of the crystal at a fixed shape: the rise in the cell's pressure times its volume, over the bulk modulus for an even scaling of the perfect crystal. A free crystal's can differ much where the crystal is anisotropic or its atoms shift under pressure, and a small one even in sign. The strain energy is roughly what the even swelling would release, and hasn't been taken off.", "known_errors": "The main method was set against measurements of B, C, N or O in compounds: 1 of its activation energies was off by 8% (0.17 eV too high). That had too few cases for a verdict. Any other quantity here is unchecked. In tests, a still finer mesh moved barriers by up to 0.04 eV (3%) in eight cases, harder datasets at 600 eV by up to 0.01 eV (1%) in six, and a self-consistent density by as much in five. The fine mesh's own correction can be 0.2 eV (about 10%), so the path that the coarse one chose may not be quite the lowest. The cell's size wasn't tested. Relaxation volumes come from the coarse mesh, and were up to 12% off for five interstitials, and probably about 20% for copper's vacancy, though one doubtful test gave 50%. A hop that seemed to lie well under the highest had only one single point, which can miss its top.", "doubts": ["Some of these results are doubtful; see the notes after them."], "host": {"name": "PtAl₂", "structure": "fluorite", "space_group": "Fm-3m (225)", "r²SCAN lattice constants, Å": [5.902, 5.902, 5.902], "r²SCAN bulk modulus, under a uniform stretch with no relaxation, GPa": 143, "supercell": "96 sites, about 12 Å or more from their images", "formation energy, eV per atom": {"r²SCAN": -0.98, "r²SCAN+rVV10": -0.95, "PBEsol": -0.87, "RPBE": -0.89}, "r²SCAN mean Bader charges, e": {"Pt": -3.83, "Al": 1.91}}, "traps": "In r²SCAN, the Al vacancy binds this guest by 0.29 eV. That vacancy isn't a plain one: with the guest a host atom takes another element's site. In r²SCAN, the Pt vacancy binds this guest by 1.80 eV. Such traps lower the effective diffusivity, but not the steady permeation by interstitials.", "values": {"migration barrier in all three dimensions, eV": {"static": {"r²SCAN": 0.88, "r²SCAN+rVV10": 0.91, "PBEsol": 0.89, "RPBE": 0.67}, "with zero-point energies": {"r²SCAN": 0.86, "r²SCAN+rVV10": 0.9, "PBEsol": 0.87, "RPBE": 0.66}}, "agreement": "r²SCAN, r²SCAN+rVV10, PBEsol and RPBE put the lowest static barrier from 0.67 to 0.91 eV, a spread of 27% of r²SCAN's value.", "diffusivity": {"log₁₀ D, with D in m²/s": {"100 °C": {"r²SCAN": -19.4, "r²SCAN+rVV10": -19.9, "PBEsol": -19.6, "RPBE": -16.7}, "400 °C": {"r²SCAN": -14.2, "r²SCAN+rVV10": -14.5, "PBEsol": -14.3, "RPBE": -12.6}, "800 °C": {"r²SCAN": -11.7, "r²SCAN+rVV10": -11.9, "PBEsol": -11.8, "RPBE": -10.8}}, "activation energy at 400 °C, eV": {"r²SCAN": 0.87, "r²SCAN+rVV10": 0.91, "PBEsol": 0.88, "RPBE": 0.66}, "log₁₀ D₀ at 400 °C, with D₀ in m²/s": {"r²SCAN": -7.7, "r²SCAN+rVV10": -7.7, "PBEsol": -7.7, "RPBE": -7.7}}, "log₁₀ of the permeability, in atoms m⁻¹ s⁻¹": {"under O₂": {"100 °C": {"r²SCAN": 37.6, "r²SCAN+rVV10": 38.5, "PBEsol": 36.6, "RPBE": 32.0}, "400 °C": {"r²SCAN": 28.8, "r²SCAN+rVV10": 29.4, "PBEsol": 28.3, "RPBE": 25.8}, "800 °C": {"r²SCAN": 24.9, "r²SCAN+rVV10": 25.2, "PBEsol": 24.5, "RPBE": 22.9}}, "under H₂O and H₂": {"100 °C": {"r²SCAN": 9.3, "r²SCAN+rVV10": 10.2, "PBEsol": 6.2, "RPBE": 5.3}, "400 °C": {"r²SCAN": 14.3, "r²SCAN+rVV10": 14.8, "PBEsol": 12.6, "RPBE": 12.1}, "800 °C": {"r²SCAN": 16.8, "r²SCAN+rVV10": 17.1, "PBEsol": 15.7, "RPBE": 15.4}}}}, "the lowest form, in r²SCAN": {"form": "The guest lies 1.1 Å from the nearest site, which is one of Pt. Site with no atom of its own within 0.7 Å: Pt (1.1 Å from the guest). An atom of Pt (3.9 Å from the guest) lies off the sites, or shares one.", "guest's nearest atoms' distances, Å": {"Al": [1.86, 1.9, 1.9]}, "guest's Bader charge, e": -1.76, "guest's Bader volume, Å³": 16.4, "quanta of the guest's vibrations, meV": [34, 52, 54], "relaxation volume, Å³": 4.8, "strain energy of the fixed cell, eV": 0.01, "atoms around the guest (x y z from it, Å)": "Al -1.25 -1.25 -0.57; Al -1.01 1.54 -0.48; Al 1.54 -1.01 -0.48; Al 1.96 1.96 -0.61; Al -1.31 -1.31 2.60; Pt 0.28 -2.69 -1.95; Pt -2.69 0.28 -1.95; Al -1.27 1.86 2.59; Al 1.86 -1.27 2.59"}, "the highest saddle for travel in all three dimensions, in r²SCAN": {"on a hop in which": "the guest moves 1.03 Å", "form": "The guest lies 1.42 Å from the nearest site, which is one of Al.", "guest's nearest atoms' distances, Å": {"Al": [1.78, 1.84, 2.2], "Pt": [2.21]}, "guest's Bader charge, e": -1.57, "guest's Bader volume, Å³": 12.8, "quanta of the guest's vibrations across the path, meV": [39, 71], "relaxation volume, Å³": 9.0, "strain energy of the fixed cell, eV": 0.02, "atoms around the guest (x y z from it, Å)": "Al 0.18 1.08 1.40; Al 0.00 0.79 -1.66; Al -0.05 -1.92 1.06; Pt -1.95 -0.93 -0.44; Pt 1.51 2.46 -0.28; Al -0.17 -2.23 -1.87; Pt 1.42 -0.63 2.74; Al 2.93 0.84 1.19; Al -3.11 0.78 1.17; Al 2.85 0.84 -1.78"}, "path": {"about": "These hops can be repeated without end, with any steps between forms that differ by under 0.35 Å, which are taken to have no barrier and aren't listed. Energies here are r²SCAN's with the quicker settings, which can be 0.1 eV or more off, over form A, which is the lowest. A form with no energy wasn't fully relaxed in DFT, and its shape may be a learned potential's. A is in none of these hops, so the barrier includes their forms' height over it, and reaching them from A may cost more.", "forms": {"A": {"energy, eV": 0.0, "form": "The guest lies 1.1 Å from the nearest site, which is one of Pt. Site with no atom of its own within 0.7 Å: Pt (1.1 Å from the guest). An atom of Pt (3.9 Å from the guest) lies off the sites, or shares one.", "guest's nearest atoms' distances, Å": {"Al": [1.86, 1.9, 1.9]}}, "B": {"energy, eV": 0.7, "form": "The guest lies 1.49 Å from the nearest site, which is one of Al.", "guest's nearest atoms' distances, Å": {"Al": [1.73, 1.73], "Pt": [2.18]}}, "C": {"energy, eV": null, "form": "The guest lies 1.41 Å from the nearest site, which is one of Al.", "guest's nearest atoms' distances, Å": {"Al": [1.8, 1.95, 1.95], "Pt": [2.25]}}}, "hops": [{"from": "B", "to": "C", "in which": "the guest moves 1.03 Å", "top, eV": 0.96}, {"from": "C", "to": "B", "in which": "the guest moves 1.03 Å", "top, eV": 0.96}, {"from": "B", "to": "B", "in which": "an atom of Al moves 0.52 Å, an atom of Al moves 0.52 Å and the guest moves 0.45 Å", "top, eV": 0.72}]}, "notes_on_the_results": {"doubts": ["In the lowest interstitial at least one of the host's atoms has left its own site, which may take a high barrier. The values assume that such an atom stays near, though it may go off altogether and leave the guest with a vacancy. By the quicker settings, the guest in the undisturbed crystal lies about 0.7 eV higher, and would have a higher solution energy, a stronger binding to vacancies and perhaps a lower barrier, by up to that much."]}, "run_times": ["a perfect crystal, relaxed in r²SCAN in VASP, 4 runs (1 to 3 atoms): 50 to 246 s each on 32 vCPUs (AMD EPYC).", "a perfect crystal, relaxed in PBEsol in VASP, 3 runs (1 to 3 atoms): 27 to 56 s each on 32 vCPUs (AMD EPYC).", "a perfect crystal, relaxed in RPBE in VASP, 3 runs (1 to 3 atoms): 27 to 145 s each on 32 vCPUs (AMD EPYC).", "a perfect crystal, relaxed in r²SCAN+rVV10 in VASP, 3 runs (1 to 3 atoms): 52 to 120 s each on 32 vCPUs (AMD EPYC).", "a reference gas, relaxed in r²SCAN in VASP, with its vibrations, 3 runs (2 to 3 atoms): 197 to 478 s each on 16 vCPUs (AMD EPYC).", "a reference gas, relaxed in PBEsol in VASP, with its vibrations, 3 runs (2 to 3 atoms): 195 to 297 s each on 16 vCPUs (AMD EPYC, Intel Xeon).", "a reference gas, relaxed in RPBE in VASP, with its vibrations, 3 runs (2 to 3 atoms): 90 to 297 s each on 16 vCPUs (AMD EPYC, Intel Xeon).", "a reference gas, relaxed in r²SCAN+rVV10 in VASP, with its vibrations, 3 runs (2 to 3 atoms): 550 to 1,077 s each on 16 vCPUs (AMD EPYC).", "single points in r²SCAN and r²SCAN+rVV10 in VASP, with Bader charges by critic2, and r²SCAN's levels on the fine mesh, 5 runs (96 to 97 atoms): 1,732 to 4,048 s each on 32 vCPUs (AMD EPYC, Intel Xeon).", "a PBEsol single point in VASP, on the coarse mesh, 5 runs (96 to 97 atoms): 316 to 517 s each on 16 vCPUs (AMD EPYC, Intel Xeon).", "a RPBE single point in VASP, on the coarse mesh, 5 runs (96 to 97 atoms): 304 to 545 s each on 16 vCPUs (AMD EPYC, Intel Xeon).", "a search for forms and paths with the learned potential PET-OMat-S 1.0, which only proposes structures (97 atoms): 1,687 s on 8 vCPUs (AMD EPYC).", "a search for forms and paths with the learned potential PET-MAD-S 1.6, which only proposes structures (97 atoms): 1,212 s on 8 vCPUs (AMD EPYC).", "the choice of the next runs, with any further paths from the learned potential PET-OMat-S 1.0, 6 runs: 2 to 4 s each on 4 vCPUs (AMD EPYC).", "a r²SCAN single point in VASP, to screen a proposed structure, 27 runs (97 atoms): 245 to 639 s each on 16 vCPUs (AMD EPYC, Intel Xeon).", "a r²SCAN relaxation in VASP, with the guest's force constants, 6 runs (97 atoms): 1,120 to 3,233 s each on 32 vCPUs (AMD EPYC, Intel Xeon).", "a r²SCAN search for a saddle in VASP, with the guest's force constants and a descent to its ends, 4 runs (97 atoms): 1,796 to 4,583 s each on 32 vCPUs (Intel Xeon).", "PBEsol single points in VASP, with and without spin, 2 runs (97 atoms): 775 to 1,058 s each on 16 vCPUs (AMD EPYC, Intel Xeon)."]}